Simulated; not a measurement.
{"material": "P4₂/nmc HfO₂(001) on P6₃mc MoN(10-10)", "what": "A dielectric film's permittivity, and the inverse capacitance of its ideal interface, calculated in r²SCAN+rVV10", "check_against_measurements": "The interface capacitance from this method failed its check against measurements, so it is only an ideal, abrupt interface's and shouldn't be taken for a real device's. On six measured capacitors it did worse than guessing, being about 60 m²/F too low for two of amorphous Al₂O₃, for which sapphire stood in, and from 7 too low to 9 too high for the others. The permittivities were far better than guessing, but also missed the bars that were set beforehand: the static one through a few crystals with soft modes, and the electronic one narrowly.", "cell": {"method": "Both lattices are from r²SCAN+rVV10 in VASP, and the electrode is strained to fit the film. This is the pair's smallest fit, whose faces needn't be those that would grow. The learned potential PET-MAD, with D3's dispersion, relaxed 64 placings and chose the endings and how the two lie. r²SCAN+rVV10 in our DFT code then relaxed the stack to 0.01 eV/Å, within any symmetry that it nearly had, and with the electrode's last 3 Å held where that potential left it. The DFT runs have no spin. It wasn't searched for unstable modes, and nothing tests whether the two would react.", "film": {"bulk_lattice_lengths_A": [3.564, 3.564, 5.152], "atoms": 135, "thickness_between_outer_atoms_A": 22.8, "plane_at_the_interface_before_relaxing": "5 O"}, "electrode": {"bulk_lattice_lengths_A": [5.733, 5.733, 5.637], "atoms": 64, "thickness_between_outer_atoms_A": 9.1, "plane_at_the_interface_before_relaxing": "4 N", "strain_in_the_plane": "−0.0% and −1.7%"}, "shortest_distance_across": "2.00 Å, from the electrode's Mo to the film's O"}, "definitions": "The permittivity is along the film's normal. For a film of thickness t, 1/C per area is t/(ε ε₀) plus this one interface's inverse capacitance, and a capacitor's other interface adds its own. t counts from where the film would begin if all its atoms had the density of its middle, and each Å by which that plane is moved into the film adds 11.29/ε m²/F. A negative value only means that the film acts thinner than t. The added oxide thickness is the same quantity in Å of SiO₂. The electrode's imperfect screening is included. A small part of that, the Fermi level's rise within its bands, was worked out from its levels outside the program. Here t counts from 0.31 Å above the electrode's highest atom. Our DFT code's own output counts t from the input's dielectric_boundary, midway between the two sides, and lacks that small part, so it prints another value.", "with_relaxed_ions": {"method": "r²SCAN+rVV10, on 4×4 k-points with 0.15 eV of Gaussian smearing. A charged sheet over the film draws in 3×10¹² electrons per cm², and the values come from a straight line through the potential's change in the film. The ions relax in its field, at 0 K, with the film free along its normal and in shear but clamped in its plane. Constant forces cancel those that the first relaxation left.", "program": "Our DFT code (PAW, 500 eV)", "known_error": "The permittivity was a median of 4% from measurements at room temperature, on 39 crystals, but four of the five measured above 30 came out 18 to 110% too high. The inverse capacitance failed its check, and in trials on about 40 stacks a thicker film, a tighter relaxation or an electrode's finer k-mesh moved it by up to 0.8 m²/F, but for one that then fell into another structure.", "warnings": ["Some of these results are doubtful; see the notes after them."], "errors_from_the_lines_bend_and_any_leak_alone": {"permittivity": 0.8, "inverse_capacitance_m2_per_F": 0.4}, "static_permittivity": 16.8, "inverse_interface_capacitance_m2_per_F": -0.7, "added_oxide_thickness_A": -0.2, "notes_on_the_results": {"warnings": ["The gate stack's results may be inaccurate because the permittivity varies by 4.6% near the middle of the film. Use a thicker film of one material."]}}, "with_frozen_ions": {"method": "r²SCAN+rVV10, on 4×4 k-points with 0.15 eV of Gaussian smearing. A charged sheet over the film draws in 3×10¹² electrons per cm², and the values come from a straight line through the potential's change in the film. The ions are frozen.", "program": "Our DFT code (PAW, 500 eV)", "known_error": "The permittivity was 5% too high on average, against 36 measured crystals. This inverse capacitance wasn't compared with measurements. A k-mesh twice as fine moved it by up to 0.3 m²/F on ten electrodes. VASP repeated it within 0.5 on five of the six stacks that had a value in both codes.", "errors_from_the_lines_bend_and_any_leak_alone": {"permittivity": 0.04, "inverse_capacitance_m2_per_F": 0.2}, "electronic_permittivity": 4.47, "inverse_interface_capacitance_m2_per_F": -0.4, "added_oxide_thickness_A": -0.1}, "bulk_crystal": {"method": "The dielectric response of the film's bulk crystal in r²SCAN+rVV10, along the film's normal, at 0 K and in a fixed cell", "program": "our DFT code", "known_error": "Against measurements, the electronic value was 5% too high on average (41 crystals). The static one was a median of 5% off (43), but up to 60% too high where a mode is soft, and over three times too high in rutile.", "warnings": ["Some of these results are doubtful; see the notes after them."], "pressure_at_this_lattice_GPa": 1.3, "static_permittivity": 16.9, "electronic_permittivity": 4.48, "notes_on_the_results": {"warnings": ["The static dielectric tensor may be off by 0.2% because a polar mode is soft. Rerun with .accuracy('high') and without any SCF tolerance, then compare the two tensors."]}}, "structure": {"about": "As relaxed above. The first 135 atoms are the film's.", "cell_in_the_plane_A": [[3.564, 7.128], [-7.128, 3.564]], "symbols": "O Hf O O Hf O O Hf O O Hf O O Hf O O Hf O O Hf O O Hf O O Hf O O Hf O O Hf O O Hf O O Hf O O Hf O O Hf O O Hf O O Hf O O Hf O O Hf O O Hf O O Hf O O Hf O O Hf O O Hf O O Hf O O Hf O O Hf O O Hf O O Hf O O Hf O O Hf O O Hf O O Hf O O Hf O O Hf O O Hf O O Hf O O Hf O O Hf O O Hf O O Hf O O Hf O O Hf O O Hf O O Hf O N N Mo Mo Mo Mo N N N N Mo Mo Mo Mo N N N N Mo Mo Mo Mo N N N N Mo Mo Mo Mo N N N N Mo Mo Mo Mo N N N N Mo Mo Mo Mo N N N N Mo Mo Mo Mo N N N N Mo Mo Mo Mo N N", "positions_A": "-1.78 3.44 38.46; -1.78 5.22 37.52; -3.56 5.23 36.59; -1.78 3.48 35.85; -3.56 3.57 34.88; -3.57 5.34 33.89; -1.78 3.56 33.28; -1.77 5.34 32.28; -3.56 5.35 31.26; -1.77 3.57 30.70; -3.56 3.57 29.68; -3.56 5.35 28.66; -1.77 3.57 28.12; -1.77 5.35 27.09; -3.55 5.35 26.07; -1.77 3.58 25.54; -3.57 3.59 24.52; -3.57 5.37 23.49; -1.77 3.60 22.96; -1.74 5.36 21.90; -3.53 5.42 20.91; -1.73 3.60 20.41; -3.54 3.53 19.40; -3.55 5.36 18.38; -1.85 3.50 17.82; -1.90 5.29 16.69; -3.73 4.51 16.06; -1.78 7.00 38.45; -1.78 8.78 37.52; -3.56 8.79 36.59; -1.78 7.04 35.85; -3.56 7.13 34.88; -3.57 8.90 33.89; -1.78 7.13 33.28; -1.77 8.91 32.28; -3.56 8.91 31.26; -1.77 7.13 30.69; -3.56 7.14 29.68; -3.56 8.92 28.65; -1.77 7.14 28.11; -1.77 8.93 27.09; -3.56 8.92 26.06; -1.77 7.14 25.52; -3.56 7.16 24.50; -3.54 8.93 23.46; -1.76 7.15 22.92; -1.76 8.96 21.93; -3.57 8.96 20.85; -1.74 7.22 20.28; -3.58 7.17 19.35; -3.66 9.00 18.23; -1.94 7.14 17.62; -1.94 9.10 16.89; -6.08 3.72 15.95; -5.34 3.44 38.46; -5.34 5.22 37.52; 0.00 1.67 36.59; -5.34 3.48 35.85; 3.57 7.13 34.88; 0.00 1.78 33.89; -5.35 3.56 33.28; -5.34 5.34 32.28; 0.01 1.79 31.26; -5.34 3.57 30.71; 0.01 0.01 29.68; 0.01 1.79 28.65; -5.34 3.57 28.14; -5.34 5.35 27.10; 0.01 1.80 26.06; -5.34 3.58 25.58; 0.03 0.02 24.50; 0.02 1.81 23.46; -5.33 3.58 23.04; -5.32 5.37 21.96; 0.00 1.78 20.85; -5.33 3.63 20.57; -7.07 3.60 19.44; -0.07 1.74 18.18; -5.32 3.54 18.20; -5.30 5.28 17.00; 1.25 3.18 15.62; 1.78 3.44 38.46; 1.78 5.22 37.52; 0.00 5.23 36.59; 1.78 3.48 35.85; 0.00 3.57 34.88; 0.00 5.34 33.89; -5.35 7.13 33.28; 1.79 5.34 32.27; 0.01 5.35 31.26; 1.79 3.57 30.70; 0.01 3.57 29.68; 0.01 5.35 28.65; 1.79 3.58 28.12; 1.79 5.35 27.09; 0.01 5.36 26.05; 1.79 3.57 25.55; 0.01 3.59 24.51; 0.02 5.36 23.44; 1.80 3.60 22.99; 1.76 5.34 21.90; 0.01 5.41 20.82; 1.76 3.58 20.45; -0.01 3.52 19.30; -0.11 5.26 18.20; -5.31 7.13 18.00; 1.73 5.18 16.74; 0.12 5.74 15.63; 1.78 7.00 38.45; -1.78 1.65 37.52; 0.00 8.79 36.59; 1.78 7.05 35.85; 0.00 7.13 34.88; 0.00 8.90 33.89; 1.78 7.13 33.27; -1.77 1.78 32.27; -3.56 1.79 31.26; 1.79 7.13 30.69; 0.01 7.14 29.67; -3.56 1.79 28.65; 1.79 7.14 28.10; -1.77 1.79 27.08; -3.56 1.79 26.06; 1.79 7.14 25.50; 0.01 7.15 24.49; -3.54 1.80 23.47; 1.80 7.15 22.89; -1.78 1.82 21.91; -3.55 1.89 20.89; 1.74 7.19 20.24; 0.00 7.05 19.19; -0.09 8.90 18.26; 1.57 7.08 17.55; -2.04 1.79 16.69; -0.35 8.66 15.66; 0.37 5.84 6.00; 1.21 3.15 6.02; -0.44 4.14 6.75; 0.48 1.37 6.77; -4.15 5.84 6.78; -3.25 3.13 6.78; -2.32 4.94 7.31; -1.39 2.28 7.28; -0.07 7.17 8.34; 0.76 4.49 8.33; -2.74 1.84 9.05; -3.62 4.49 9.03; -1.00 5.40 9.06; -0.10 2.70 9.04; -2.80 6.27 9.96; -1.87 3.61 9.95; 1.27 3.16 10.76; 0.36 5.83 10.74; 0.38 1.37 11.67; -0.51 4.04 11.63; 2.13 4.95 11.67; 1.25 7.60 11.62; -1.42 2.27 12.35; -2.32 4.93 12.37; 0.84 4.48 13.28; -5.42 5.32 13.37; -3.55 4.55 13.97; -2.76 1.85 13.89; -0.11 2.72 13.96; -0.96 5.36 13.88; -1.73 3.58 14.91; -1.13 0.99 14.88; -4.97 4.06 6.00; -0.58 8.49 6.02; -2.22 9.49 6.75; -1.30 6.72 6.77; 1.19 7.62 6.78; 2.10 4.91 6.78; 3.03 6.72 7.31; -3.17 7.63 7.28; -5.42 5.39 8.34; -4.58 2.71 8.33; -4.53 7.20 9.05; 1.72 6.27 9.05; -6.35 3.61 9.04; -1.89 8.05 9.04; -0.98 0.93 9.96; -3.63 8.96 9.97; -0.53 8.52 10.75; -4.99 4.05 10.74; -1.41 6.72 11.62; -2.31 9.42 11.67; -3.24 3.19 11.65; -4.10 5.80 11.67; -3.20 7.62 12.41; 3.03 6.72 12.43; -4.57 2.79 13.36; -0.10 7.19 13.24; 1.67 6.30 14.00; -4.51 7.15 13.99; -1.87 8.06 13.94; -6.43 3.57 13.99; -3.83 8.81 15.14; -2.60 6.34 14.84"}, "notes_on_the_results": {"warnings": ["At the interface, 2 O of the film's atoms lost at least half of their bonds within it."]}, "run_times": ["structure search with the learned potential PET-MAD and D3 (199 atoms): 733 s on 16 vCPUs (AMD EPYC).", "r²SCAN+rVV10 relaxation of the stack in our DFT code (199 atoms): 1,909 s on 32 vCPUs (AMD EPYC).", "r²SCAN+rVV10 gating of the stack with frozen ions in our DFT code (199 atoms): 1,222 s on 32 vCPUs (AMD EPYC).", "r²SCAN+rVV10 gating of the stack with relaxed ions in our DFT code (199 atoms): 6,645 s on 60 vCPUs (Intel Xeon).", "r²SCAN+rVV10 dielectric response of the bulk crystal in our DFT code (6 atoms): 34 s on 16 vCPUs (AMD EPYC)."]}